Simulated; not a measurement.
{"material": "amorphous Al₂Sr₂O₅ on SiGe", "family": "amorphous insulators on silicon, germanium and other cubic channels", "design": {"channel": "SiGe", "host": "Sr", "guest": "Al", "share": 0.5, "nitrogen": 0}, "what": "one periodic stack of amorphous Al₂Sr₂O₅ and SiGe(001), with two interfaces", "formula": "Al28Sr28Ge44O86Si44", "method": "A stack is periodic, with two abrupt interfaces on SiGe(001), and has no native oxide, interlayer, hydrogen or fixed charge. The insulator has just enough extra anions to take the electrons of the faces' cut bonds. The channel is an unstrained, ordered cell of eight atoms, and not a random alloy. The insulator was melted and quenched between the faces by the learned potential PET-MAD, with every mass set to 25 u, under restraints that keep the channel whole, its back bonds free of anions, the anions apart and the film unpolarised. Then r²SCAN relaxed it for up to about eight steps at one k-point, with the channel's inner planes held, and lined up the two sides by the potentials at their atoms. The insulator's edges are medians over 6 cells of the glass alone, which PET-MAD quenched and r²SCAN relaxed. They are from PBE0 with 1/ε∞ of exact exchange, in one snapshot of PET-MAD's zero-point and 300 K vibrations. The channel's edges are HSE06's at r²SCAN's lattice, with the valence edge raised as spin–orbit coupling raises r²SCAN's. The code is our DFT code, but for the channel's lattice and spin–orbit shift and the glass's ε∞, which are VASP's.", "check_against_measurements": {"summary": "This method failed its check, against internal photoemission from one group on 12 channels and photoemission from seven groups on silicon. Between channels, a change in the insulator's conduction edge over the channel's valence edge was 0.68 eV off (root mean square), where 0.5 was allowed and predicting no change gives 0.70. A change of insulator was 0.69 eV off for electrons, against 0.64, and 0.87 for holes, against 0.92. Without silica, both were about twice as far off as predicting no change. Against internal photoemission, the conduction edges of insulators other than silica lay 0.5 eV too low on silicon, on average, and 0.5 eV too high on germanium. Barriers for holes were 0.7 eV too high on average, and Al₂O₃'s and HfO₂'s on silicon 0.9 to 2.3 eV too high. Nine of the alloy channels weren't compared, SiGe among them. The channel's gap, which the barrier for electrons subtracts, is unchecked, as are the density, the permittivity and the bonds.", "properties": {}}, "caveats": ["The potential feels no long-range field, and it sets where the ions near the interface end up, and so the interface's dipole. Melting eight pairs again in r²SCAN moved their mean barriers by up to 0.7 eV, and the standard errors leave that out.", "A stack has a gap if r²SCAN gives it over 0.3 eV at its one k-point. The others are averaged in, and the mean is unsound if they are the majority.", "By our own rule, a cell is partly crystallised if its cations' strongest Bragg peak is over half a perfect crystal's. Glassy ones have 0.15 to 0.4 of it, and some lie between.", "The hybrid's gaps of these glasses can miss those of real films by about 2 eV either way. Silica's is 9.9 eV against a measured 8.9 (Afanas'ev and Stesmans, 2000)."], "this_stack": {"electron_barrier_ev": 1.815, "hole_barrier_ev": 3.449, "r2scan_gap_at_one_k_point_ev": 1.143}, "mean_of_all_stacks": {"electron_barrier_ev": 2.245, "hole_barrier_ev": 3.019, "percent_with_a_gap": 80.0}, "partly_crystallised": false, "strongest_bragg_peak_of_the_cations": 0.213, "mean_atom_of_the_channel_faces": {"bonds_to_insulator_anions": 2.062, "bonds_to_insulator_cations": 0.062, "bonds_along_the_face": 0.0, "share_with_under_four_bonds": 0.0}, "largest_force_left_ev_angstrom": 0.133, "quench_ps": 13.8, "structure_from_learned_potential": {"lattice_angstrom": [[11.106, 0.0, 0.0], [0.0, 11.106, 0.0], [0.0, 0.0, 33.179]], "sites_fractional": [["Si", 0.9849, 0.9839, 0.4179], ["Ge", 0.2851, 0.2713, 0.4172], ["Si", 0.0275, 0.5172, 0.4196], ["Ge", 0.2589, 0.7275, 0.4214], ["Si", 0.5223, 0.0168, 0.416], ["Ge", 0.7343, 0.2484, 0.4126], ["Si", 0.4963, 0.4831, 0.4231], ["Ge", 0.7759, 0.7632, 0.4161], ["Si", 0.1302, 0.3779, 0.3782], ["Ge", 0.3883, 0.1259, 0.3745], ["Si", 0.1347, 0.8762, 0.3801], ["Ge", 0.3951, 0.6189, 0.3777], ["Si", 0.6187, 0.3855, 0.3742], ["Ge", 0.8857, 0.1274, 0.3764], ["Si", 0.6283, 0.8777, 0.3766], ["Ge", 0.8889, 0.619, 0.3759], ["Si", 0.0087, 0.2543, 0.3357], ["Ge", 0.2498, 0.0028, 0.3359], ["Si", 0.0096, 0.7535, 0.3359], ["Ge", 0.2523, 0.5038, 0.3355], ["Si", 0.5057, 0.2537, 0.3332], ["Ge", 0.7511, 0.0036, 0.3346], ["Si", 0.5072, 0.7524, 0.3355], ["Ge", 0.7511, 0.5049, 0.3346], ["Si", 0.1223, 0.125, 0.2929], ["Ge", 0.3778, 0.375, 0.2929], ["Si", 0.1223, 0.625, 0.2929], ["Ge", 0.3778, 0.875, 0.2929], ["Si", 0.6223, 0.125, 0.2929], ["Ge", 0.8778, 0.375, 0.2929], ["Si", 0.6223, 0.625, 0.2929], ["Ge", 0.8778, 0.875, 0.2929], ["Si", 0.0027, 0.0, 0.251], ["Ge", 0.2472, 0.25, 0.251], ["Si", 0.0027, 0.5, 0.251], ["Ge", 0.2472, 0.75, 0.251], ["Si", 0.5027, 0.0, 0.251], ["Ge", 0.7472, 0.25, 0.251], ["Si", 0.5027, 0.5, 0.251], ["Ge", 0.7472, 0.75, 0.251], ["Si", 0.1223, 0.375, 0.2092], ["Ge", 0.3778, 0.125, 0.2092], ["Si", 0.1223, 0.875, 0.2092], ["Ge", 0.3778, 0.625, 0.2092], ["Si", 0.6223, 0.375, 0.2092], ["Ge", 0.8778, 0.125, 0.2092], ["Si", 0.6223, 0.875, 0.2092], ["Ge", 0.8778, 0.625, 0.2092], ["Si", 0.0027, 0.25, 0.1674], ["Ge", 0.2472, 0.0, 0.1674], ["Si", 0.0027, 0.75, 0.1674], ["Ge", 0.2472, 0.5, 0.1674], ["Si", 0.5027, 0.25, 0.1674], ["Ge", 0.7472, 0.0, 0.1674], ["Si", 0.5027, 0.75, 0.1674], ["Ge", 0.7472, 0.5, 0.1674], ["Si", 0.1223, 0.125, 0.1255], ["Ge", 0.3778, 0.375, 0.1255], ["Si", 0.1223, 0.625, 0.1255], ["Ge", 0.3778, 0.875, 0.1255], ["Si", 0.6223, 0.125, 0.1255], ["Ge", 0.8778, 0.375, 0.1255], ["Si", 0.6223, 0.625, 0.1255], ["Ge", 0.8778, 0.875, 0.1255], ["Si", 0.0024, 0.002, 0.084], ["Ge", 0.2485, 0.2513, 0.0826], ["Si", 0.0026, 0.504, 0.0844], ["Ge", 0.2527, 0.7456, 0.0822], ["Si", 0.5049, 0.0036, 0.0827], ["Ge", 0.7416, 0.2529, 0.0848], ["Si", 0.4977, 0.5072, 0.0811], ["Ge", 0.7426, 0.7559, 0.082], ["Si", 0.1284, 0.3856, 0.0428], ["Ge", 0.3906, 0.1369, 0.0404], ["Si", 0.1256, 0.8777, 0.0438], ["Ge", 0.382, 0.6321, 0.034], ["Si", 0.6185, 0.3767, 0.0416], ["Ge", 0.8785, 0.1332, 0.0449], ["Si", 0.6206, 0.8835, 0.0374], ["Ge", 0.8851, 0.6387, 0.0433], ["Si", 0.9754, 0.2848, 0.0078], ["Ge", 0.2682, 0.9925, 0.0044], ["Si", 0.0246, 0.745, 0.0003], ["Ge", 0.2255, 0.5171, 0.9892], ["Si", 0.5335, 0.2354, 0.9952], ["Ge", 0.7478, 0.0268, 0.9967], ["Si", 0.4802, 0.7929, 0.9906], ["Ge", 0.7619, 0.4986, 0.0055], ["O", 0.2036, 0.6198, 0.8024], ["Al", 0.7135, 0.4797, 0.6983], ["O", 0.1317, 0.4269, 0.9547], ["O", 0.619, 0.1286, 0.4288], ["Sr", 0.448, 0.5448, 0.7225], ["O", 0.3017, 0.1008, 0.5368], ["Sr", 0.9353, 0.4304, 0.923], ["Al", 0.2145, 0.9762, 0.643], ["Al", 0.6488, 0.165, 0.4829], ["O", 0.898, 0.8854, 0.5222], ["O", 0.0058, 0.2502, 0.6765], ["O", 0.291, 0.8708, 0.7871], ["O", 0.2546, 0.2232, 0.4668], ["O", 0.1238, 0.6247, 0.4312], ["Al", 0.8667, 0.0956, 0.9066], ["O", 0.7668, 0.8345, 0.7107], ["Al", 0.5016, 0.189, 0.7388], ["O", 0.2125, 0.0595, 0.8318], ["O", 0.9888, 0.2179, 0.9648], ["Al", 0.3604, 0.2222, 0.5081], ["Sr", 0.0733, 0.2169, 0.8368], ["O", 0.9656, 0.1533, 0.5334], ["O", 0.1555, 0.4872, 0.8751], ["O", 0.7682, 0.2797, 0.8097], ["Sr", 0.387, 0.5862, 0.52], ["Sr", 0.7948, 0.5113, 0.8297], ["Sr", 0.2508, 0.9847, 0.8983], ["Sr", 0.7885, 0.7334, 0.9272], ["Al", 0.4259, 0.7796, 0.637], ["O", 0.6, 0.598, 0.856], ["O", 0.9186, 0.048, 0.7195], ["Sr", 0.2058, 0.6162, 0.6628], ["Al", 0.7071, 0.3204, 0.7636], ["O", 0.0883, 0.6882, 0.5439], ["Sr", 0.9967, 0.4486, 0.7366], ["Al", 0.3081, 0.7133, 0.7791], ["O", 0.5711, 0.8687, 0.8394], ["O", 0.198, 0.0637, 0.963], ["O", 0.0999, 0.2275, 0.7523], ["O", 0.2919, 0.7456, 0.473], ["Sr", 0.5896, 0.9626, 0.9074], ["O", 0.5068, 0.1692, 0.6868], ["O", 0.9276, 0.6625, 0.7442], ["Al", 0.4715, 0.2527, 0.9014], ["O", 0.1953, 0.2584, 0.595], ["O", 0.0227, 0.6356, 0.6221], ["Al", 0.7337, 0.2255, 0.8578], ["O", 0.5566, 0.7613, 0.9501], ["O", 0.9657, 0.4596, 0.4588], ["O", 0.1327, 0.6537, 0.9863], ["Sr", 0.4513, 0.9348, 0.5237], ["Sr", 0.461, 0.4372, 0.825], ["Al", 0.9001, 0.0401, 0.5055], ["Al", 0.6234, 0.7227, 0.5774], ["O", 0.4588, 0.6616, 0.7901], ["O", 0.3313, 0.0702, 0.624], ["Sr", 0.9741, 0.2262, 0.5987], ["O", 0.4635, 0.9581, 0.4539], ["O", 0.4923, 0.296, 0.9533], ["Al", 0.2347, 0.1082, 0.583], ["O", 0.8537, 0.254, 0.8914], ["Sr", 0.5701, 0.2241, 0.6233], ["O", 0.0082, 0.0294, 0.4633], ["Al", 0.2437, 0.2946, 0.7578], ["O", 0.9089, 0.6246, 0.8811], ["O", 0.7739, 0.717, 0.4675], ["O", 0.9872, 0.4391, 0.5648], ["O", 0.1181, 0.006, 0.6013], ["O", 0.7204, 0.7258, 0.7915], ["O", 0.7803, 0.2057, 0.6367], ["Sr", 0.368, 0.9267, 0.7191], ["O", 0.7606, 0.2556, 0.7194], ["O", 0.1548, 0.8258, 0.8597], ["O", 0.1831, 0.2516, 0.9039], ["O", 0.9683, 0.7897, 0.9588], ["O", 0.4704, 0.7863, 0.5872], ["O", 0.5143, 0.1866, 0.5075], ["Al", 0.2889, 0.3801, 0.5819], ["O", 0.022, 0.9031, 0.7914], ["O", 0.4135, 0.3776, 0.6152], ["O", 0.7474, 0.0573, 0.4972], ["O", 0.7111, 0.7441, 0.624], ["Al", 0.1024, 0.1604, 0.9361], ["O", 0.7572, 0.0652, 0.8651], ["O", 0.4233, 0.6218, 0.6506], ["Sr", 0.7489, 0.9607, 0.7993], ["O", 0.1619, 0.035, 0.6899], ["Sr", 0.526, 0.5329, 0.9262], ["O", 0.732, 0.2938, 0.4648], ["Al", 0.6671, 0.7688, 0.6739], ["O", 0.3726, 0.8897, 0.9758], ["Al", 0.5798, 0.7187, 0.8215], ["Al", 0.1608, 0.9192, 0.8164], ["Al", 0.5041, 0.5082, 0.6252], ["Al", 0.0798, 0.5659, 0.5766], ["O", 0.7354, 0.5382, 0.9545], ["Al", 0.0442, 0.1371, 0.7125], ["Sr", 0.9999, 0.7036, 0.8176], ["O", 0.2773, 0.8333, 0.6498], ["Sr", 0.9774, 0.8229, 0.587], ["Sr", 0.0723, 0.3145, 0.5042], ["O", 0.7898, 0.0031, 0.9439], ["O", 0.5749, 0.5634, 0.5811], ["Sr", 0.7644, 0.5062, 0.4917], ["O", 0.8773, 0.3877, 0.9948], ["O", 0.5978, 0.2915, 0.8709], ["O", 0.2964, 0.705, 0.7262], ["O", 0.3275, 0.3645, 0.5308], ["Al", 0.2384, 0.405, 0.9117], ["O", 0.2297, 0.5231, 0.5882], ["O", 0.3884, 0.3886, 0.4331], ["Sr", 0.7128, 0.0476, 0.6971], ["O", 0.3483, 0.1747, 0.7513], ["Sr", 0.8241, 0.5438, 0.6085], ["O", 0.3143, 0.5379, 0.9432], ["O", 0.2497, 0.3635, 0.8053], ["O", 0.6718, 0.6342, 0.7044], ["O", 0.4408, 0.1019, 0.8902], ["O", 0.5474, 0.3266, 0.762], ["O", 0.7862, 0.6645, 0.5494], ["Sr", 0.2939, 0.2438, 0.6695], ["Al", 0.7748, 0.6972, 0.7425], ["O", 0.629, 0.8209, 0.5338], ["O", 0.2616, 0.4052, 0.7186], ["Sr", 0.4241, 0.0435, 0.816], ["Sr", 0.0653, 0.783, 0.4845], ["O", 0.3839, 0.3786, 0.8886], ["O", 0.7448, 0.472, 0.7521], ["O", 0.8966, 0.8684, 0.4234], ["O", 0.6242, 0.1263, 0.9816], ["Sr", 0.1219, 0.6785, 0.91], ["Al", 0.157, 0.4827, 0.8227], ["Sr", 0.0074, 0.8588, 0.7227], ["O", 0.0202, 0.069, 0.9013], ["Al", 0.8496, 0.2807, 0.6765], ["O", 0.58, 0.0642, 0.7605], ["O", 0.6007, 0.4423, 0.6625], ["O", 0.849, 0.4415, 0.6749], ["Al", 0.7711, 0.7885, 0.5158], ["O", 0.5283, 0.8453, 0.6729], ["O", 0.5505, 0.5355, 0.4641], ["O", 0.0067, 0.4602, 0.8081]]}, "structure_after_r2scan": {"lattice_angstrom": [[11.106, 0.0, 0.0], [0.0, 11.106, 0.0], [0.0, 0.0, 33.179]], "sites_fractional": [["Si", 0.9763, 0.9801, 0.4189], ["Ge", 0.2805, 0.2704, 0.416], ["Si", 0.0234, 0.5128, 0.4187], ["Ge", 0.2501, 0.7261, 0.4227], ["Si", 0.518, 0.0134, 0.4168], ["Ge", 0.7303, 0.2407, 0.4133], ["Si", 0.4906, 0.4784, 0.4221], ["Ge", 0.7707, 0.7586, 0.4161], ["Si", 0.1274, 0.3744, 0.3776], ["Ge", 0.3858, 0.1245, 0.3749], ["Si", 0.1301, 0.8761, 0.3815], ["Ge", 0.3905, 0.621, 0.3788], ["Si", 0.6172, 0.3785, 0.3749], ["Ge", 0.8821, 0.1249, 0.3767], ["Si", 0.6245, 0.8741, 0.3774], ["Ge", 0.8843, 0.617, 0.3757], ["Si", 0.0053, 0.2519, 0.3352], ["Ge", 0.2475, 0.0004, 0.336], ["Si", 0.0071, 0.7526, 0.3361], ["Ge", 0.2511, 0.5027, 0.3356], ["Si", 0.5031, 0.2507, 0.3329], ["Ge", 0.7478, 0.0002, 0.3348], ["Si", 0.5044, 0.7507, 0.3353], ["Ge", 0.7477, 0.5006, 0.3344], ["Si", 0.1223, 0.125, 0.2929], ["Ge", 0.3778, 0.375, 0.2929], ["Si", 0.1223, 0.625, 0.2929], ["Ge", 0.3778, 0.875, 0.2929], ["Si", 0.6223, 0.125, 0.2929], ["Ge", 0.8778, 0.375, 0.2929], ["Si", 0.6223, 0.625, 0.2929], ["Ge", 0.8778, 0.875, 0.2929], ["Si", 0.0027, 0.0, 0.251], ["Ge", 0.2472, 0.25, 0.251], ["Si", 0.0027, 0.5, 0.251], ["Ge", 0.2472, 0.75, 0.251], ["Si", 0.5027, 0.0, 0.251], ["Ge", 0.7472, 0.25, 0.251], ["Si", 0.5027, 0.5, 0.251], ["Ge", 0.7472, 0.75, 0.251], ["Si", 0.1223, 0.375, 0.2092], ["Ge", 0.3778, 0.125, 0.2092], ["Si", 0.1223, 0.875, 0.2092], ["Ge", 0.3778, 0.625, 0.2092], ["Si", 0.6223, 0.375, 0.2092], ["Ge", 0.8778, 0.125, 0.2092], ["Si", 0.6223, 0.875, 0.2092], ["Ge", 0.8778, 0.625, 0.2092], ["Si", 0.0027, 0.25, 0.1674], ["Ge", 0.2472, 0.0, 0.1674], ["Si", 0.0027, 0.75, 0.1674], ["Ge", 0.2472, 0.5, 0.1674], ["Si", 0.5027, 0.25, 0.1674], ["Ge", 0.7472, 0.0, 0.1674], ["Si", 0.5027, 0.75, 0.1674], ["Ge", 0.7472, 0.5, 0.1674], ["Si", 0.1223, 0.125, 0.1255], ["Ge", 0.3778, 0.375, 0.1255], ["Si", 0.1223, 0.625, 0.1255], ["Ge", 0.3778, 0.875, 0.1255], ["Si", 0.6223, 0.125, 0.1255], ["Ge", 0.8778, 0.375, 0.1255], ["Si", 0.6223, 0.625, 0.1255], ["Ge", 0.8778, 0.875, 0.1255], ["Si", 0.003, 0.9992, 0.0848], ["Ge", 0.2486, 0.2501, 0.0826], ["Si", 0.0025, 0.5014, 0.0844], ["Ge", 0.2509, 0.7454, 0.0822], ["Si", 0.5037, 0.0012, 0.0829], ["Ge", 0.7408, 0.2502, 0.0849], ["Si", 0.4941, 0.5072, 0.0818], ["Ge", 0.7439, 0.7524, 0.0824], ["Si", 0.1201, 0.3755, 0.0422], ["Ge", 0.384, 0.1293, 0.0402], ["Si", 0.1202, 0.8745, 0.0431], ["Ge", 0.3677, 0.6194, 0.0341], ["Si", 0.609, 0.3711, 0.0429], ["Ge", 0.8715, 0.1183, 0.0459], ["Si", 0.6129, 0.8714, 0.0383], ["Ge", 0.8826, 0.6311, 0.0426], ["Si", 0.9645, 0.2713, 0.0102], ["Ge", 0.262, 0.987, 0.0029], ["Si", 0.022, 0.7383, 1.0], ["Ge", 0.2035, 0.5043, 0.9887], ["Si", 0.5282, 0.2251, 0.9967], ["Ge", 0.7377, 0.0097, 0.9988], ["Si", 0.4693, 0.7769, 0.9933], ["Ge", 0.754, 0.4869, 0.0077], ["O", 0.1618, 0.5841, 0.7924], ["Al", 0.6899, 0.4456, 0.6971], ["O", 0.0955, 0.4497, 0.949], ["O", 0.6174, 0.1215, 0.4304], ["Sr", 0.4208, 0.5095, 0.7214], ["O", 0.2924, 0.0853, 0.5339], ["Sr", 0.9034, 0.3945, 0.9239], ["Al", 0.205, 0.9497, 0.6386], ["Al", 0.6382, 0.1638, 0.4843], ["O", 0.879, 0.8738, 0.5224], ["O", 0.988, 0.2242, 0.6753], ["O", 0.257, 0.8368, 0.7853], ["O", 0.2451, 0.2136, 0.4643], ["O", 0.1197, 0.6195, 0.4315], ["Al", 0.8427, 0.0603, 0.9063], ["O", 0.7369, 0.8003, 0.7149], ["Al", 0.4786, 0.1514, 0.7387], ["O", 0.1819, 0.0238, 0.8333], ["O", 0.9818, 0.2074, 0.9672], ["Al", 0.3478, 0.2108, 0.5063], ["Sr", 0.0427, 0.1866, 0.8342], ["O", 0.9656, 0.132, 0.5362], ["O", 0.1742, 0.488, 0.8699], ["O", 0.7467, 0.2474, 0.8103], ["Sr", 0.388, 0.5547, 0.5169], ["Sr", 0.7653, 0.4772, 0.8303], ["Sr", 0.2152, 0.9421, 0.8994], ["Sr", 0.7715, 0.7111, 0.9309], ["Al", 0.4071, 0.7473, 0.636], ["O", 0.5677, 0.5551, 0.8558], ["O", 0.9069, 0.0071, 0.7084], ["Sr", 0.183, 0.5898, 0.6602], ["Al", 0.686, 0.2838, 0.7635], ["O", 0.0621, 0.6702, 0.5446], ["Sr", 0.9733, 0.4132, 0.7386], ["Al", 0.2759, 0.6796, 0.7761], ["O", 0.5378, 0.8279, 0.8401], ["O", 0.1922, 0.0574, 0.9605], ["O", 0.0772, 0.1872, 0.7505], ["O", 0.2815, 0.7401, 0.475], ["Sr", 0.5615, 0.9264, 0.9075], ["O", 0.4854, 0.1363, 0.6864], ["O", 0.8975, 0.6251, 0.7465], ["Al", 0.446, 0.2139, 0.9026], ["O", 0.1753, 0.2331, 0.5939], ["O", 0.9949, 0.6151, 0.6222], ["Al", 0.7079, 0.1846, 0.8569], ["O", 0.5408, 0.737, 0.9524], ["O", 0.9615, 0.4568, 0.4583], ["O", 0.1399, 0.6591, 0.986], ["Sr", 0.4127, 0.8943, 0.5202], ["Sr", 0.4313, 0.3955, 0.8261], ["Al", 0.8871, 0.0297, 0.5076], ["Al", 0.6072, 0.7023, 0.5765], ["O", 0.4224, 0.6237, 0.7906], ["O", 0.3193, 0.0458, 0.619], ["Sr", 0.9535, 0.2186, 0.598], ["O", 0.4568, 0.9599, 0.4553], ["O", 0.4847, 0.2678, 0.9526], ["Al", 0.2168, 0.0854, 0.579], ["O", 0.821, 0.2163, 0.8927], ["Sr", 0.5475, 0.1882, 0.6207], ["O", 0.992, 0.0304, 0.4642], ["Al", 0.2207, 0.2552, 0.7566], ["O", 0.8796, 0.5932, 0.8823], ["O", 0.7617, 0.7095, 0.4674], ["O", 0.9559, 0.423, 0.5632], ["O", 0.108, 0.976, 0.5973], ["O", 0.6855, 0.6818, 0.7925], ["O", 0.7578, 0.1716, 0.6373], ["Sr", 0.3442, 0.8963, 0.7178], ["O", 0.7508, 0.2155, 0.7216], ["O", 0.1227, 0.7897, 0.8577], ["O", 0.132, 0.2535, 0.9019], ["O", 0.9565, 0.7754, 0.9588], ["O", 0.4509, 0.754, 0.5861], ["O", 0.504, 0.2013, 0.5064], ["Al", 0.2644, 0.3581, 0.5808], ["O", 0.9889, 0.8704, 0.7908], ["O", 0.3935, 0.351, 0.6122], ["O", 0.7352, 0.0609, 0.5034], ["O", 0.6902, 0.7226, 0.6251], ["Al", 0.0823, 0.1442, 0.9349], ["O", 0.7367, 0.0239, 0.8643], ["O", 0.4035, 0.5899, 0.6493], ["Sr", 0.7114, 0.913, 0.7987], ["O", 0.1548, 0.0132, 0.6855], ["Sr", 0.5108, 0.4989, 0.9273], ["O", 0.7318, 0.2868, 0.4654], ["Al", 0.6435, 0.738, 0.6751], ["O", 0.3673, 0.8795, 0.9773], ["Al", 0.5442, 0.6771, 0.822], ["Al", 0.1291, 0.8861, 0.8152], ["Al", 0.4861, 0.4786, 0.6234], ["Al", 0.052, 0.5461, 0.5763], ["O", 0.7196, 0.516, 0.9564], ["Al", 0.0294, 0.1027, 0.7075], ["Sr", 0.9717, 0.6687, 0.8181], ["O", 0.2606, 0.8054, 0.6477], ["Sr", 0.9543, 0.8059, 0.5876], ["Sr", 0.0563, 0.2909, 0.4999], ["O", 0.7665, 0.9765, 0.9454], ["O", 0.5623, 0.5379, 0.5808], ["Sr", 0.7623, 0.4972, 0.4918], ["O", 0.8653, 0.3724, 0.9976], ["O", 0.5671, 0.2411, 0.8685], ["O", 0.2755, 0.6752, 0.7231], ["O", 0.2999, 0.3497, 0.5295], ["Al", 0.2164, 0.3915, 0.9103], ["O", 0.1972, 0.4953, 0.5907], ["O", 0.3777, 0.3908, 0.434], ["Sr", 0.6926, 0.0144, 0.6957], ["O", 0.3267, 0.1358, 0.7528], ["Sr", 0.7976, 0.5222, 0.6088], ["O", 0.3077, 0.4884, 0.9478], ["O", 0.2223, 0.327, 0.8039], ["O", 0.6481, 0.5995, 0.7033], ["O", 0.4075, 0.0632, 0.8926], ["O", 0.5269, 0.2869, 0.7621], ["O", 0.7635, 0.6551, 0.55], ["Sr", 0.2763, 0.2147, 0.6665], ["Al", 0.7447, 0.6575, 0.7438], ["O", 0.6072, 0.8088, 0.534], ["O", 0.2436, 0.3658, 0.7182], ["Sr", 0.3923, 0.009, 0.8167], ["Sr", 0.046, 0.7656, 0.4851], ["O", 0.3582, 0.3373, 0.89], ["O", 0.719, 0.4361, 0.751], ["O", 0.8915, 0.8623, 0.4259], ["O", 0.6295, 0.1244, 0.9867], ["Sr", 0.0874, 0.6476, 0.9103], ["Al", 0.1374, 0.453, 0.8206], ["Sr", 0.9813, 0.818, 0.7224], ["O", 0.9989, 0.043, 0.904], ["Al", 0.8299, 0.2454, 0.6768], ["O", 0.5545, 0.0248, 0.7602], ["O", 0.5793, 0.4087, 0.6609], ["O", 0.8261, 0.4067, 0.6746], ["Al", 0.7502, 0.7794, 0.5158], ["O", 0.5052, 0.8132, 0.6731], ["O", 0.5469, 0.5267, 0.4637], ["O", 0.9839, 0.418, 0.8128]]}, "definitions": "The barrier for holes is the channel's valence edge less the insulator's, and that for electrons is the insulator's conduction edge less the channel's. By our own rule, the glass's valence edge passes over one filled level for every 20 anions, which in oxides usually puts it 0.2 to 0.7 eV under the highest, and with nitrogen can put it further. Its conduction edge passes over up to as many empty levels that are spread over fewer than ten atoms.", "run_times": ["r²SCAN and HSE06 on the channel's crystal in our DFT code (8 atoms): 40 s on 16 vCPUs (AMD EPYC).", "melt, quench and vibrations of the glass with PET-MAD, 6 runs (108 atoms): 1,453 to 2,055 s each on 4 vCPUs (AMD EPYC).", "r²SCAN relaxation of the glass in our DFT code, 6 runs (108 atoms): 130 to 742 s each on 16 vCPUs (AMD EPYC).", "levels of the glass in our DFT code, once with HSE06 and twice with dielectric-dependent PBE0, 6 runs (108 atoms): 203 to 327 s each on 16 vCPUs (AMD EPYC).", "melt and quench of the insulator on the channel with PET-MAD, 10 runs (230 atoms): 912 to 2,206 s each on 16 vCPUs (AMD EPYC).", "r²SCAN relaxation of the stack in our DFT code, 10 runs (230 atoms): 194 to 868 s each on 16 vCPUs (AMD EPYC, Intel Xeon)."]}